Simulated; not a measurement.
{"formula": "GaAl4P5", "space_group": "Imm2", "property": "point defect", "of": {"defect": "interstitial H"}, "method": {"name": "HSE06 supercell at one k-point, with the atoms held where r²SCAN left them after a search in PBEsol, and corrected for its size", "program": "VASP 6.6.1, with our DFT code for the band gap and the permittivities, and pydefect 0.10.1 for the correction", "known_error": "Hydrogen's levels were 0.09 eV from measured ones on average in eight semiconductors."}, "notes": ["Charges from +1 to −1 were calculated, in a supercell of 50 atoms whose images lie 9.5 Å apart. There, at one mean-value k-point, away from Γ, VASP relaxed eleven defect structures with PBEsol, and then, with r²SCAN, the best at each charge that the defect held. A relaxation stops, often at its first step in the second functional, once it is predicted to gain under 4 meV more in the first or 8 meV in the second, and that gain is counted. One that runs out of steps may have up to 50 meV left. The size correction (after Kumagai and Oba) uses a static permittivity of 9.9.", "Only its likeliest places were calculated, so a lower one may have been missed. Only the nearest neighbours are listed, so longer bonds may be left out.", "The remaining notes are on the crystal's structure and ground state.", "The gap in r²SCAN is typically 20 to 30% too narrow, by our tests."], "values": {"host_band_gap_eV": 2.27, "stable_charges": [1, -1], "transition_levels": [{"charges": "+1/-1", "above_valence_band_eV": 1.3, "below_conduction_band_eV": 0.97}]}, "structure": {"cell": {"a": 3.873, "b": 19.354, "c": 5.471}, "sites": [["Ga", "2a", 0, 0, 0], ["Al", "4d", 0, 0.1998, 0.0002], ["Al", "4d", 0, 0.4002, 0], ["P", "2b", 0, 0.5, 0.7497], ["P", "4d", 0, 0.0999, 0.7497], ["P", "4d", 0, 0.3, 0.7502]], "relaxed_in": "r²SCAN", "starting_structure": "a guess, made by putting other elements into another crystal's structure, and relaxing or resizing it with learned potentials"}, "ground_state": {"method": "r²SCAN", "program": "our DFT code", "energy_above_hull_meV_per_atom": 2, "magnetic_order": "none"}, "notes_on_the_results": {"notes": ["VASP then ran HSE06 on three of the defect's structures and on the perfect cell, with the atoms held. Those are the states that were stable in r²SCAN or might become so, and the hybrid hasn't tested any other charge. The valence-band top is the perfect cell's highest level, moved by r²SCAN's step from its k-point to the true top, and the gap of 2.3 eV is HSE06's by our DFT code.", "As the Fermi level rises through the gap, the defect's charge goes from +1 to −1. (+1/−1) lies 1.30 eV above the valence-band top and 0.97 eV below the conduction-band bottom. It takes more than one electron at once (negative U), and there the charge 0 lies 0.68 eV higher.", "Counting from the valence-band top, the study from r²SCAN's energies, in the same gap, has (+1/−1) at 1.32 eV.", "At a charge of +1, it has 1 P at 1.41 Å. At a charge of −1, it has 4 Al at 2.09 to 2.21 Å."]}, "run_times": {"this_property": ["Our DFT code, r²SCAN single point (10 atoms, 48 k-points): 7 s on 4 vCPUs (AMD EPYC).", "Our DFT code, HSE06 single point with band energies (10 atoms, 64 k-points, bands at 2 k-points): 63 s on 16 vCPUs (AMD EPYC).", "Our DFT code, r²SCAN single point with band energies (10 atoms, 144 k-points, bands at 4 k-points): 11 s on 4 vCPUs (AMD EPYC).", "Our DFT code, r²SCAN DFPT Γ-point phonons, permittivity and Born charges with their ground state (10 atoms, 80 k-points, further k-points of its own for the field's response): 35 s on 16 vCPUs (AMD EPYC).", "pydefect, finite-size charge corrections, 13 runs: 2 to 3 s each on 4 vCPUs, summing to 28 s.", "Its runs, timed or not, include those on the perfect crystal, and the semilocal search for the defect's structures."]}}